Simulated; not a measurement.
{"formula": "CaAgZn", "space_group": "Pnma", "property": "plasma frequency and Fermi velocity", "method": {"name": "r²SCAN", "program": "The DFT code and BoltzTraP2 26.3.1", "known_error": "In our tests on 28 metals, its plasma frequencies missed the measured ones by 13% in the median and were mostly too high, most of all in the magnets Fe and FeSn, at 1.7 and 2.6 times the measured."}, "notes": ["BoltzTraP2 interpolated the bands from 2349 irreducible k-points. The sums over the Fermi surface are at 300 K, without spin–orbit coupling. The plasma frequency is Drude's, unscreened. All electrons are taken to have one mean free path λ, which isn't calculated. Correlations that make electrons heavier are left out."], "structure": {"cell": {"a": 7.366, "b": 4.63, "c": 7.667}, "sites": [["Ca", "4c", 0.0027, 0.25, 0.1984], ["Ag", "4c", 0.3077, 0.25, 0.9107], ["Zn", "4c", 0.1856, 0.25, 0.5839]], "relaxed_in": "r²SCAN", "starting_structure": "a calculated one from the Open Quantum Materials Database"}, "values": {"plasma_frequency_eV": 5.09, "rms_fermi_velocity_1e5_m_per_s": 6.22, "resistivity_times_mean_free_path_1e-16_ohm_m2": 12.8, "lowest_plasma_frequency_eV": 4.43, "highest_plasma_frequency_eV": 5.9, "resistivity_times_mean_free_path_along_best_axis_1e-16_ohm_m2": 9.74, "resistivity_times_mean_free_path_along_worst_axis_1e-16_ohm_m2": 17.1}, "ground_state": {"method": "r²SCAN", "program": "dft", "energy_above_hull_meV_per_atom": 0, "magnetic_order": "none"}, "notes_on_the_results": {"notes": ["The plasma frequency is 5.90 eV along b, 4.82 along a and 4.43 along c, with a root mean square of 5.09. On their own k-mesh, these sums have 0.56 states per eV and atom at the Fermi level.", "The resistivity times λ is 9.74 × 10⁻¹⁶ Ω m² along b, 13.7 along a and 17.1 along c, with a harmonic mean of 12.8."]}, "run_times": {"this_property": ["r²SCAN single point with band energies, 10 runs (12 atoms, 200 k-points): from 15 s (bands at 63 k-points) to 40 s (bands at 1,175 k-points) on 16 vCPUs (Intel Xeon), summing to 4.1 min.", "BoltzTraP2, band interpolation and Boltzmann transport, 5 runs (12 atoms, 8 bands): from 3 s (63 irreducible k-points) to 29 s (2,349 irreducible k-points) on 4 vCPUs (AMD EPYC), summing to 49 s.", "Together these used 68 vCPU-minutes."]}}